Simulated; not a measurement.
{"formula": "Ba2Pd6BiTe", "space_group": "C2/m", "property": "optical response and colour of a metal", "method": {"name": "r²SCAN+rVV10", "program": "dft", "known_error": "In our tests on 21 metals, its reflectance near 633 nm missed the measured one by 4 percentage points in the median, but by 19 to 28 in copper, TiN and AuAl₂, and in an earlier test by 38 in VN."}, "notes": ["The spectrum is that of independent particles, without local fields or spin–orbit coupling. The free electrons' damping isn't calculated, but taken as 0.1 eV. The transitions between bands are smeared by 0.1 eV, and their lifetimes, which would smooth peaks and dips, are left out.", "A reflectance is a flat surface's at normal incidence, and the colour is that of its mirror reflection in daylight. They and ε are means over polarisations. The film is free-standing and has that mean ε, and the sunlight is AM1.5G. The sphere is far smaller than the wavelength, and a value for a range is a mean over photon energy.", "The lowest plasmon is taken as the first energy at which ε₁ rises through zero with an ε₂ under 2, or under 5 if that zero is sharp. The strongest peak of energy loss can lie far higher. Over 8 eV ε₁ often grazes zero, so the plasmon can be many eV wide, and another zero could have counted. Its energy hasn't been tested against measurement."], "structure": {"cell": {"a": 12.963, "b": 5.659, "c": 8.923, "beta": 132.68}, "sites": [["Ba", "4i", 0.2467, 0, 0.7836], ["Pd", "4i", 0.2507, 0, 0.4056], ["Pd", "8j", 0.0158, 0.2515, 0.2678], ["Bi", "2a", 0, 0, 0], ["Te", "2d", 0, 0.5, 0.5]], "relaxed_in": "r²SCAN+rVV10", "starting_structure": "a calculated one from the Alexandria database"}, "values": {"unscreened_plasma_energy_of_free_electrons_eV": 2.75, "least_unscreened_plasma_energy_over_polarisations_eV": 2.56, "polarisation_of_plasmon_and_onset": "in the direction in which the crystal conducts best", "lowest_plasmon_eV": 21.19, "interband_onset_eV": null, "reflectance_percent": {"450 nm": 47, "550 nm": 50, "633 nm": 49, "650 nm": 49}, "permittivity_at_633_nm": {"ε1": 1.4, "ε2": 15}, "interband_ε2": {"0.5 eV": 23, "0.75 eV": 16, "1 eV": 17, "1.25 eV": 19, "1.5 eV": 21, "2 eV": 15, "3 eV": 9.3, "5 eV": 4.6}, "colour_CIELAB": {"L*": 76, "a*": -2, "b*": 2, "C*": 3}, "sunlight_absorbed_by_an_opaque_piece_percent": 51, "daylight_through_a_10_nm_film_percent": 30, "width_of_hyperbolic_range_eV": 0.0, "absorption_of_a_small_sphere_in_water_um2_per_um3": {"400 to 700 nm": 20, "700 to 1350 nm": 6.1}, "mean_interband_ε2_from_800_to_2500_nm": 18}, "ground_state": {"method": "r²SCAN+rVV10", "program": "dft", "energy_above_hull_meV_per_atom": 138, "magnetic_order": "none"}, "notes_on_the_results": {"notes": ["The free electrons' plasma energy is 2.75 eV (3.0 along b, 2.7 at 22° from c and 2.6 at 21° from a). The plasmon is given for light polarised in the direction in which the crystal conducts best. That polarisation's ε₁ first rises through zero at 0.91 eV, but with an ε₂ of 11 that is too damped to count as a plasmon. The lowest zero that is sharp, or has little loss, is the plasmon at 21.19 eV.", "Up to 8 eV, the mean ε₂ of the transitions between bands has a local peak of 22 at 1.4 eV. For light polarised in the direction in which the crystal conducts best, the ε₂ of the transitions between bands is already over 1 at 0.3 eV, the lowest energy that is looked at, so no onset is given. A clear window, in which it stays under 1 just above the plasmon, is looked for only where the plasmon lies under 5 eV.", "At 633 nm, by axis, ε is −7.6 + 20i along c, 4.1 + 13i along b and 7.8 + 13i perpendicular to the bc plane. Depending on the polarisation, the reflectance runs from 41 to 62%, a contrast of 21 points.", "The absorption of a small sphere of it in water has no strong, clear peak between 0.5 and 5 eV, but rises to 72 μm² per μm³ by 5 eV. The sphere's plasmon needs ε₁ near −3.5 and a small ε₂.", "From 4.07 eV to 8 eV, the highest that is looked at, ε₁ is negative for one polarisation and positive for another, and that is the widest of several such stretches. But to count as hyperbolic it has to be larger in size than ε₂ in both, and no such range is 0.05 eV wide. Within that stretch it comes nearest at 7.40 eV, where ε is −0.83 + 3.4i at 5° from c and 0.83 + 3.7i nearly perpendicular to the bc plane."]}, "run_times": {"this_property": ["r²SCAN+rVV10 single point with independent-particle optics (10 atoms, 256 k-points, 128-point k-mesh for the optics, 188 bands, k·p interpolation between the k-points): 33 s on 16 vCPUs (AMD EPYC)."]}}